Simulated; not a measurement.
{"formula": "K4Pa3NbO12", "space_group": "Im-3m", "property": "relaxed structure and formation energy", "method": {"name": "r²SCAN", "program": "dft", "known_error": "On compounds of Pa to Cm in our tests, with or without rVV10, it missed over 50 measured formation enthalpies by 0.07 to 0.08 eV per atom and 147 volumes by 2.2% on average. Its competing phases and elements may have used any of our builds. Put on one zero, their energies agreed within 0.13 meV per atom in nine of ten, but about one magnetic run in fifty ended in another state."}, "notes": ["A learned potential took the relaxation's first steps, and DFT finished it. No distortion of lower symmetry was looked for, except any that an order of spins or orbitals brings, so the crystal may be unstable against one.", "The values with spin–orbit coupling rest on a further run, with no atom moved. All the others leave it out. With Pa to Cm we haven't tested the coupling's effect on the formation energy against measurement, and it can differ much between functionals and between programs.", "The hull is built from a list of measured and predicted phases of these elements, in the same method. Most of those were relaxed by a learned potential and then loosely by DFT, which in a few left the potential's cell as it was.", "In our tests the cohesive energies of 22 transition metals missed by 0.4 eV per atom on average, and a compound carries its elements' errors in proportion.", "In our tests the cohesive energies of Th to Cm missed by up to 1 eV per atom.", "A label such as O1 counts that element's sites, in the structure's order.", "The formation energy is relative to bcc K, tetragonal Pa, bcc Nb and O₂ molecules.", "Our list of phases has no other structure of this formula, so none was compared.", "Few compounds of Pa have been made, so a missing competing phase is likelier than usual.", "Protactinium has no stable isotope, so this crystal is radioactive.", "Where empty 5f levels set the gap, that in r²SCAN can be far narrower than a hybrid functional's, and we haven't tested it against measurement.", "With spin–orbit coupling a gap in r²SCAN is usually too narrow, so it needn't be nearer the real one than the gap without."], "caution": "Some of these results are doubtful; see the notes after them.", "values": {"formation_energy_eV_per_atom": -3.194, "energy_above_hull_meV_per_atom": 26, "cohesive_energy_eV_per_atom": 6.35, "band_gap_eV": 3.58, "density_g_per_cm3": 6.05, "volume_Å3_per_atom": 15.56, "magnetic_order": "none", "formation_energy_with_spin_orbit_eV_per_atom": -3.211, "band_gap_with_spin_orbit_eV": 3.19, "dimensions_of_bonding": 3, "is_polar": false, "nearest_neighbours_Å": {"Nb–O": 2.03, "Pa–O": 2.13, "K–O": 3.02}, "neighbours": {"K": "12 O at 3.02 Å [KO₁₂ cuboctahedron]", "Pa": "6 O (4 at 2.13 and 2 at 2.24 Å) [PaO₆ octahedron]", "Nb": "6 O at 2.03 Å [NbO₆ octahedron]", "O1": "2 Pa at 2.13 Å (180° apart) and 4 K at 3.02 Å", "O2": "1 Nb at 2.03 Å, 1 Pa at 2.24 Å and 4 K at 3.02 Å"}, "shortest_distances_of_other_pairs_Å": {"K–Pa": 3.7, "K–Nb": 3.7}, "lowest_mixture_of_other_formulas": [{"formula": "KPaO3", "space_group": "Pm-3m", "share_of_atoms": 0.75, "formation_energy_eV_per_atom": -3.368, "structure_is_from": "the Materials Project"}, {"formula": "KNbO3", "space_group": "R3m", "share_of_atoms": 0.25, "formation_energy_eV_per_atom": -2.777, "structure_is_from": "the Materials Project"}], "energy_above_that_mixture_meV_per_atom": 26}, "structure": {"cell": {"a": 8.538}, "sites": [["K", "8c", 0.25, 0.25, 0.25], ["Pa", "6b", 0, 0.5, 0.5], ["Nb", "2a", 0, 0, 0], ["O", "12d", 0.25, 0, 0.5], ["O", "12e", 0.2378, 0, 0]], "relaxed_in": "r²SCAN", "before_relaxation": {"source": "a calculated one from the Alexandria database", "space_group": "Im-3m", "cell": {"a": 8.612}, "sites": [["K", "8c", 0.25, 0.25, 0.25], ["Pa", "6b", 0, 0.5, 0.5], ["Nb", "2a", 0, 0, 0], ["O", "12d", 0.25, 0, 0.5], ["O", "12e", 0.2393, 0, 0]]}}, "notes_on_the_results": {"notes": ["Through its 6 O, Pa shares corners with 4 Pa (Pa–O–Pa 180°) and 2 Nb. Through its 6 O, Nb shares corners with 6 Pa. That count leaves out K.", "No moments survive from a start with parallel spins.", "Whether the band gap is direct is left open, since the calculated cell is nearly 4 copies of a smaller one, whose bands it folds together."]}, "run_times": {"relaxation_and_ground_state": ["The learned potential PET-MAD, first guess at the structure, which DFT may not use (20 atoms): 12 s on 4 vCPUs (AMD EPYC).", "r²SCAN single point, 3 runs (20 atoms): from 7 s (3×3×3 k-mesh) to 13 s (3×3×3 k-mesh, spin-polarised) on 4 vCPUs (Intel Xeon), summing to 32 s.", "r²SCAN relaxation (20 atoms, 3×3×3 k-mesh, 5 steps): 13 s on 4 vCPUs (Intel Xeon).", "r²SCAN single point with band energies, 2 runs (20 atoms, 3×3×3 k-mesh): 11 s (bands at 8 k-points) and 15 s (bands at 20 k-points) on 4 vCPUs (Intel Xeon).", "r²SCAN+SOC single point with band energies, 2 runs (20 atoms, 3×3×3 k-mesh): 5 s (with a search for the band edges over many further k-points) and 6 s (bands at 7 k-points) on 16 vCPUs (AMD EPYC).", "Together these used 8.5 vCPU-minutes."]}}